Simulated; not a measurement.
{"formula": "Ba2TbReO6", "space_group": "Fm-3m", "property": "magnetic ordering temperature, exchange couplings and magnons", "method": {"name": "r²SCAN linear response, with a classical Monte Carlo", "program": "Our DFT code and UppASD 6.0.2"}, "notes": ["These values belong to the calculated collinear order, which may well not be the real one, and another order would have others.", "The spins are turned slightly, with all the electrons free to relax, and the energy is mapped on E = −Σ J e·e over pairs of unit vectors, so a positive J favours parallel spins.", "The model leaves out anisotropy, which can hold a collinear order against a small gain.", "The Curie–Weiss temperature is much rougher than an ordering temperature, and can have the wrong sign where couplings compete.", "A coupling's neighbours are the number of such pairs that an atom of its first site has, on average.", "The values leave out spin–orbit coupling.", "The remaining notes are on the crystal's structure and ground state.", "Tb is calculated as trivalent, with its 4f electrons held in the core, so their moment and levels are left out. Its PAW file is pslibrary's, regenerated with an added f projector that was set by agreement with VASP.", "Without a U, r²SCAN can turn an insulating oxide or halide with moments into a metal.", "The ground state's values with spin–orbit coupling are our DFT code's without it, plus the changes that VASP finds in r²SCAN, since our DFT code can't add it with our PAW files that hold 4f electrons in the core.", "The magnetic orders were compared without spin–orbit coupling, which is strong on Re, and can change which is lowest.", "r²SCAN can give a metal moments that are too large, or that the real one lacks, and can choose the wrong order."], "caution": "Some of these results are doubtful; see the notes after them.", "values": {"neel_temperature_without_4f_moments_K": null, "mean_field_temperature_without_4f_moments_K": null, "curie_weiss_temperature_without_4f_moments_K": 49, "model_keeps_the_order": false, "magnon_bandwidth_meV": null, "mean_spins_with_what_they_induce_μB": {"Re": 1.87}, "chief_couplings": [{"pair": "Re–Re", "distance_Å": 5.94, "neighbours": 6, "spins": "parallel", "J_meV": 5.57}, {"pair": "Re–Re", "distance_Å": 5.94, "neighbours": 6, "spins": "opposed", "J_meV": 1.75}, {"pair": "Re–Re", "distance_Å": 8.4, "neighbours": 6, "spins": "opposed", "J_meV": -3.45}, {"pair": "Re–Re", "distance_Å": 10.29, "neighbours": 12, "spins": "opposed", "J_meV": 0.09}, {"pair": "Re–Re", "distance_Å": 10.29, "neighbours": 6, "spins": "parallel", "J_meV": -0.08}, {"pair": "Re–Re", "distance_Å": 10.29, "neighbours": 6, "spins": "parallel", "J_meV": 0.02}, {"pair": "Re–Re", "distance_Å": 11.89, "neighbours": 6, "spins": "parallel", "J_meV": -1.88}, {"pair": "Re–Re", "distance_Å": 11.89, "neighbours": 6, "spins": "parallel", "J_meV": -0.33}, {"pair": "Re–Re", "distance_Å": 13.29, "neighbours": 12, "spins": "opposed", "J_meV": -0.36}, {"pair": "Re–Re", "distance_Å": 13.29, "neighbours": 12, "spins": "parallel", "J_meV": 0.31}, {"pair": "Re–Re", "distance_Å": 17.83, "neighbours": 6, "spins": "parallel", "J_meV": 0.48}, {"pair": "Re–Re", "distance_Å": 17.83, "neighbours": 30, "spins": "60% opposed", "J_meV": 0.01}]}, "structure": {"cell": {"a": 8.405}, "sites": [["Ba", "8c", 0.25, 0.25, 0.25], ["Tb", "4a", 0, 0, 0], ["Re", "4b", 0.5, 0.5, 0.5], ["O", "24e", 0.2665, 0, 0]], "relaxed_in": "r²SCAN", "starting_structure": "a calculated one from the Open Quantum Materials Database"}, "ground_state": {"method": "r²SCAN", "program": "our DFT code", "energy_above_hull_meV_per_atom": 0, "magnetic_order_without_4f_moments": "antiferromagnetic"}, "notes_on_the_results": {"notes": ["With all its spins parallel, the crystal lies 12 meV per spin above this order in r²SCAN, which is far more than in the model. So its spins don't follow the model, and none of these values can be relied on.", "An oxide or a halide without a gap is often a false metal, whose couplings can be far from the real crystal's.", "In this calculation it is a metal. The 4f spins of Tb are left out, since those electrons are held in the core. So these results are for the other spins alone. In the real crystal the 4f spins couple to those, which can change the order, its temperature and its magnons, most where the other spins' own couplings are weak.", "All of one atom's couplings add up to: Re +37.1 meV. In such a sum each counts as positive where it favours this order. The model fades them out between 12 and 24 Å, and each sum is of the faded ones, though the chief couplings are given whole. Pairs that the crystal's symmetry relates have different couplings in this order, which no Heisenberg model on a rigid lattice would give. The couplings are therefore averaged for all but the magnons, and then add up to: Re +6.07 meV. In the model, parallel spins lie 3.3 meV per spin below this order, with the structure held.", "Cooled in UppASD, the model ends in another collinear order, 8.7 meV per spin below this order. That gain is 74.1% of the cooled state's energy. In that state the Re–Re pairs at 5.94 Å that are opposed in this order have a mean cosine of 0.00, and the Re–Re pairs at 8.40 Å that are opposed in this order have a mean cosine of 0.00.", "In a classical Monte Carlo (UppASD) the cooled state orders at 43 K, against 91 K in mean field. Since that state isn't the collinear order that was calculated, neither of its temperatures is given as a value. Couplings from small turns may not hold so far from the calculated order, so they suggest only that turning some spins would lower it. In one direction its order has next to no stiffness, since its layers or chains are hardly coupled or since couplings cancel, and a lone layer or chain of such spins never quite orders. So the Monte Carlo's figure is only an estimate: the temperature at which the order spreads across the finite sample that was simulated, or across one of its layers. Whether and where the real crystal orders would depend on its anisotropy and on quantum fluctuations, which are left out.", "The response is on a k-mesh of 392 points, with a smearing of 0.1 eV.", "A metal's distant couplings converge slowly. In our test on 142 metals of up to 16 atoms, by the force theorem, a k-mesh 1.5 times as fine, with the couplings faded out by 36 Å, changed the mean-field temperature by a median 1%. It changed those stiffnesses and magnon speeds that we would give as values by a median 3%, and one in ten by over 14%, and it reversed the order's stability against small turns in 9 of the metals.", "The remaining notes are on the crystal's structure and ground state.", "The Re ions lie on a symmetry axis and, by a rough count from the net moment, may have their d level partly filled. Uniform strains that split it led to no clearly lower state, but no run started from a Jahn–Teller distortion that alternates from ion to ion. So r²SCAN could have missed a gap that needs such a distortion, or an order of the orbitals or charges.", "Spin–orbit coupling takes the ground state's density of states at the Fermi level from 0.41 to 0.29 per eV per atom."]}, "run_times": {"this_property": ["Our DFT code, r²SCAN single point with exchange couplings (20 atoms, 392 k-points, spin-polarised): 14 min on 8 vCPUs (Intel Xeon).", "UppASD, classical Heisenberg Monte Carlo temperature scan with the model's ground state and spin waves (2 spins and 380 couplings per cell, supercells of some thousands of spins): 8.4 min on 2 vCPUs (AMD EPYC).", "Together these used 2.1 vCPU-hours."]}}